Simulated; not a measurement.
{"material": "GaN with Lu on 50% of the cation sites, stress-free", "series": ["GaN with 24 X on cation sites, in a cell of 48 formula units, stress-free: the element X changes", "GaN with n Lu on cation sites, in a cell of 48 formula units, stress-free: the number n changes"], "method": "Plane-wave PAW DFT in our DFT code, with static nuclei, in a neutral periodic cell of 48 formula units, Ga24Lu24N48. Structures were searched with the learned potential PET-MAD, which also proposed the steps, and relaxed on r²SCAN+rVV10's forces at the k-point (¼, ¼, ¼). Values in r²SCAN, PBEsol and LDA are each relaxed again in that functional, on its own lattice, and HSE06's are single points on the r²SCAN+rVV10 structures. Energies, gaps and charges are taken on four k-points that include Γ, after a search for lower electronic states, which also tries spin in the main method, and in the others if the gap is narrow. A gap is between the last filled and the first empty level there, a defect's included. The smooth cutoff is centred at 570 eV, or 510 eV in HSE06. The cell's size and c/a are free, and it keeps its hexagonal or cubic shape. The cations are in one fixed quasi-random arrangement. Coordinations are Hoppe's effective ones, with their weighted bond lengths. The layered structure is the wurtzite's own cell, relaxed with each column's mean buckling held at zero, so it needn't be a minimum. Rock salt and zinc blende have a quasi-random arrangement of their own. Two cells' levels are lined up by the mean electrostatic potential at their N atoms. There is no vibrational, surface or interface energy.", "known_errors": ["The checks against measurements give mean differences, for r²SCAN+rVV10 unless another method is named. Our marks were set beforehand. A value's is in brackets, and changes between compositions or stresses have to be within 50% of their size, with 80% going the right way.", "The lattice constant a, against AlScN and GaScN films: 0.8% off on 13 values (mark 1%); the changes are 31% off; 9 of 9 go the right way. This met our marks.", "The ratio c/a, against AlScN, AlBN, GaScN and ZnMgO films: 0.9% off on 20 values (mark 1.5%); the changes are 33% off; 12 of 12 go the right way. This met our marks.", "The HSE06 gap, against AlScN, AlBN, AlYN and ZnMgO films: 12% off on 13 values (mark 10%); the changes are 39% off; 7 of 8 go the right way. This missed our marks.", "The dopant's share past which rock salt is lower than wurtzite, against where it first appears in films: 33% off on 4 values (mark 25%). This missed our marks. It's 49% against 35 to 40% in AlScN, 37% against 58% in ZnMgO, and 19% against 30% in AlCrN.", "Other dopants weren't checked, nor the effects of vacancies or strain.", "VASP's r²SCAN+rVV10 differs by 1% on 7 energies (of 339 meV per formula unit on average).", "In undoped crystals, on 33 energies (of 350 meV per formula unit on average), the differences from the RPA are 3% for r²SCAN+rVV10, 5% for r²SCAN, 9% for PBEsol, 6% for LDA and 4% for HSE06.", "A doped cell's stress-free phases are searched twice, the second time harder. So a lower form may remain.", "Another quasi-random arrangement of the dopants changed 36 energies between phases by 5% on average, and 27 meV per formula unit at most."], "doubts": ["Some of these results are doubtful; see the notes after them."], "energy_over_the_wurtzite_phase_meV_per_formula_unit": {"layered hexagonal (held flat)": {"r²SCAN+rVV10": 128.8, "r²SCAN": 138.2, "PBEsol": 115.3, "LDA": 115.1, "HSE06": 138.2, "methods_agree_on_the_sign": "yes"}, "rock salt": {"r²SCAN+rVV10": 222.7, "PBEsol": 207.8, "LDA": 203.9, "HSE06": 286.6, "methods_agree_on_the_sign": "yes among these, but there is no value in r²SCAN"}, "zinc blende": {"r²SCAN+rVV10": 108.6, "r²SCAN": 105.9, "PBEsol": 100.1, "LDA": 102.2, "HSE06": 114.8, "methods_agree_on_the_sign": "yes"}}, "lowest_of_these": {"r²SCAN+rVV10": "wurtzite", "r²SCAN": "wurtzite", "PBEsol": "wurtzite", "LDA": "wurtzite", "HSE06": "wurtzite"}, "changes": {"from": "GaN, stress-free", "the layered hexagonal (held flat) phase's energy over the wurtzite phase's, in meV per formula unit": {"r²SCAN+rVV10": -361.4, "r²SCAN": -357.2, "PBEsol": -352.8, "LDA": -371.9, "HSE06": -351.5, "methods_agree_on_the_sign": "yes"}, "the rock salt phase's energy over the wurtzite phase's, in meV per formula unit": {"r²SCAN+rVV10": -668.6, "PBEsol": -652.7, "LDA": -676.7, "HSE06": -668.5, "methods_agree_on_the_sign": "yes among these, but there is no value in r²SCAN"}, "the zinc blende phase's energy over the wurtzite phase's, in meV per formula unit": {"r²SCAN+rVV10": 94.9, "r²SCAN": 91.9, "PBEsol": 88.5, "LDA": 91.4, "HSE06": 95.9, "methods_agree_on_the_sign": "yes"}, "the wurtzite phase's gap, in eV": {"r²SCAN+rVV10": 0.03, "r²SCAN": 0.07, "PBEsol": 0.1, "LDA": 0.04, "HSE06": -0.07, "methods_agree_on_the_sign": "no"}, "the wurtzite phase's last filled and first empty levels, in eV": {"HSE06": [-0.74, -0.81]}}, "phases": {"wurtzite": {"search": "PET-MAD relaxed 51 starts, of which 51 kept this phase, and r²SCAN+rVV10 refined 2.", "r²SCAN+rVV10": {"a_A": 3.471, "c_A": 5.215, "c_over_a": 1.502, "mean_u": 0.4002, "least_and_most_buckling_of_a_column_A": [0.36, 0.67], "volume_per_cation_site_A3": 27.21, "by_element": {"Ga": {"coordination": 3.9, "bond_A": 1.977, "bader_charge_e": 1.61}, "Lu": {"coordination": 4.0, "bond_A": 2.185, "bader_charge_e": 1.94}, "N": {"coordination": 3.7, "bond_A": 2.056, "bader_charge_e": -1.77}}}, "r²SCAN": {"a_A": 3.476, "c_A": 5.247}, "PBEsol": {"a_A": 3.469, "c_A": 5.219}, "LDA": {"a_A": 3.438, "c_A": 5.16}, "gap_eV": {"r²SCAN+rVV10": 2.4, "r²SCAN": 2.43, "PBEsol": 1.99, "LDA": 2.17, "HSE06": 3.19}}, "layered hexagonal (held flat)": {"r²SCAN+rVV10": {"a_A": 3.611, "c_A": 4.692, "c_over_a": 1.299, "mean_u": 0.5, "least_and_most_buckling_of_a_column_A": [0.0, 0.0], "volume_per_cation_site_A3": 26.5, "by_element": {"Ga": {"coordination": 3.8, "bond_A": 2.005, "bader_charge_e": 1.62}, "Lu": {"coordination": 4.7, "bond_A": 2.23, "bader_charge_e": 1.95}, "N": {"coordination": 4.0, "bond_A": 2.102, "bader_charge_e": -1.78}}}, "r²SCAN": {"a_A": 3.618, "c_A": 4.717}, "PBEsol": {"a_A": 3.614, "c_A": 4.673}, "LDA": {"a_A": 3.582, "c_A": 4.622}, "gap_eV": {"r²SCAN+rVV10": 1.44, "r²SCAN": 1.45, "PBEsol": 1.05, "LDA": 1.22, "HSE06": 2.21}, "last_filled_and_first_empty_levels'_shifts_from_the_wurtzite_phase_eV": {"HSE06": [0.89, -0.09]}}, "rock salt": {"search": "PET-MAD relaxed 51 starts, of which 51 kept this phase, and r²SCAN+rVV10 refined 2.", "r²SCAN+rVV10": {"a_A": 4.531, "volume_per_cation_site_A3": 23.25, "by_element": {"Ga": {"coordination": 4.9, "bond_A": 2.126, "bader_charge_e": 1.61}, "Lu": {"coordination": 5.8, "bond_A": 2.305, "bader_charge_e": 1.97}, "N": {"coordination": 5.2, "bond_A": 2.207, "bader_charge_e": -1.79}}}, "PBEsol": {"a_A": 4.543}, "LDA": {"a_A": 4.481}, "gap_eV": {"r²SCAN+rVV10": 1.61, "PBEsol": 1.23, "LDA": 1.17, "HSE06": 2.44}, "last_filled_and_first_empty_levels'_shifts_from_the_wurtzite_phase_eV": {"HSE06": [0.78, 0.03]}}, "zinc blende": {"search": "PET-MAD relaxed 51 starts, of which 51 kept this phase, and r²SCAN+rVV10 refined 2.", "r²SCAN+rVV10": {"a_A": 4.79, "volume_per_cation_site_A3": 27.48, "by_element": {"Ga": {"coordination": 4.0, "bond_A": 1.985, "bader_charge_e": 1.59}, "Lu": {"coordination": 4.0, "bond_A": 2.172, "bader_charge_e": 1.91}, "N": {"coordination": 3.8, "bond_A": 2.056, "bader_charge_e": -1.75}}}, "r²SCAN": {"a_A": 4.803}, "PBEsol": {"a_A": 4.789}, "LDA": {"a_A": 4.743}, "gap_eV": {"r²SCAN+rVV10": 2.31, "r²SCAN": 2.32, "PBEsol": 1.89, "LDA": 2.06, "HSE06": 3.09}, "last_filled_and_first_empty_levels'_shifts_from_the_wurtzite_phase_eV": {"HSE06": [-0.08, -0.19]}}}, "r²SCAN+rVV10_structure_of_the_wurtzite_phase": {"cell_A": [[10.414, 0.0, 0.0], [0.0, 12.026, 0.0], [0.0, 0.0, 10.43]], "fractional_positions": {"Ga": "0.9930 0.0061 0.0011; 0.1663 0.2406 0.9982; 0.9981 0.0142 0.5049; 0.1454 0.2569 0.5087; 0.9931 0.1759 0.7567; 0.1563 0.4091 0.7563; 0.9901 0.6617 0.2605; 0.9879 0.4898 0.5145; 0.9935 0.6580 0.7464; 0.3381 0.1802 0.2652; 0.5041 0.4110 0.2630; 0.5166 0.2520 0.5096; 0.5164 0.9211 0.2586; 0.5060 0.9263 0.7509; 0.8336 0.2506 0.9962; 0.6728 0.0070 0.5081; 0.8336 0.2504 0.5145; 0.6751 0.1684 0.7527; 0.8293 0.4123 0.7530; 0.6650 0.4913 0.0008; 0.8326 0.9110 0.2664; 0.6816 0.4967 0.5079; 0.8314 0.7310 0.5072; 0.6809 0.6578 0.7599", "Lu": "0.9952 0.1649 0.2439; 0.1560 0.4097 0.2411; 0.9908 0.4934 0.9803; 0.1580 0.7495 0.0073; 0.1566 0.9246 0.2422; 0.1466 0.7520 0.4903; 0.1634 0.9246 0.7535; 0.3403 0.0119 0.0130; 0.5027 0.2539 0.9932; 0.3409 0.0085 0.4771; 0.3298 0.1716 0.7274; 0.5092 0.4204 0.7340; 0.3354 0.4921 0.0035; 0.5044 0.7518 0.9783; 0.3383 0.6697 0.2589; 0.3263 0.4847 0.4891; 0.5180 0.7543 0.5137; 0.3234 0.6635 0.7378; 0.6837 0.0000 0.9919; 0.6651 0.1628 0.2535; 0.8257 0.4194 0.2525; 0.8419 0.7534 0.9952; 0.6683 0.6670 0.2416; 0.8391 0.9167 0.7193", "N": "0.9737 0.9949 0.1896; 0.1796 0.2335 0.1877; 0.9909 0.1719 0.4523; 0.1366 0.4094 0.4472; 0.0039 0.0258 0.6900; 0.1422 0.2583 0.6941; 0.9978 0.1688 0.9494; 0.1643 0.3970 0.9494; 0.9912 0.5132 0.1866; 0.1519 0.7436 0.2244; 0.9793 0.6460 0.4492; 0.1493 0.9317 0.4500; 0.9954 0.4932 0.7080; 0.1426 0.7496 0.7003; 0.0007 0.6636 0.9299; 0.1596 0.9298 0.9718; 0.3529 0.0135 0.2306; 0.4910 0.2565 0.2051; 0.3324 0.1953 0.4618; 0.5237 0.4107 0.4585; 0.3463 0.9920 0.6905; 0.5200 0.2447 0.6982; 0.3237 0.1755 0.9342; 0.5108 0.4236 0.9378; 0.3421 0.4905 0.2247; 0.5002 0.7683 0.1959; 0.3361 0.6687 0.4724; 0.5267 0.9252 0.4458; 0.3134 0.4852 0.6998; 0.5191 0.7515 0.7245; 0.3270 0.6638 0.9506; 0.5046 0.9274 0.9358; 0.6771 0.9862 0.2019; 0.8289 0.2533 0.1826; 0.6750 0.1678 0.4606; 0.8329 0.4083 0.4621; 0.6607 0.0102 0.6978; 0.8322 0.2521 0.7018; 0.6815 0.1723 0.9418; 0.8142 0.4048 0.9409; 0.6471 0.4922 0.1884; 0.8471 0.7561 0.2056; 0.6785 0.6529 0.4487; 0.8368 0.9164 0.4637; 0.6881 0.5064 0.6932; 0.8343 0.7321 0.6950; 0.6777 0.6485 0.9507; 0.8560 0.9217 0.9251"}}, "notes_on_the_results": {"doubts": ["In r²SCAN, the rock salt phase distorted past our own limit of 0.40 Å rms. It ended 0.42 Å rms from that lattice's sites."]}, "run_times": ["one phase's search with PET-MAD, and its r²SCAN+rVV10 relaxations in our DFT code, 6 runs (96 atoms): 167 to 360 s each on 4 vCPUs (AMD EPYC).", "one route's r²SCAN+rVV10 relaxations and elastic bands in our DFT code, with starts and steps from PET-MAD (96 atoms): 1,678 s on 4 vCPUs (AMD EPYC).", "r²SCAN+rVV10 single points in our DFT code, with a search for lower electronic states and Bader charges (96 atoms): 703 s on 8 vCPUs (AMD EPYC).", "the phases, bands and saddle relaxed again in r²SCAN, in our DFT code, with steps from PET-MAD (96 atoms): 883 s on 8 vCPUs (AMD EPYC).", "r²SCAN single points in our DFT code, with a search for lower electronic states (96 atoms): 110 s on 16 vCPUs (AMD EPYC).", "the phases, bands and saddle relaxed again in PBEsol, in our DFT code, with steps from PET-MAD (96 atoms): 1,125 s on 4 vCPUs (AMD EPYC).", "PBEsol single points in our DFT code, with a search for lower electronic states (96 atoms): 88 s on 16 vCPUs (AMD EPYC).", "the phases, bands and saddle relaxed again in LDA, in our DFT code, with steps from PET-MAD (96 atoms): 827 s on 4 vCPUs (AMD EPYC).", "LDA single points in our DFT code, with a search for lower electronic states (96 atoms): 148 s on 8 vCPUs (AMD EPYC).", "HSE06 single points in our DFT code, with a search for lower electronic states (96 atoms): 82 s on one H200."]}